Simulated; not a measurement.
{"formula": "La4AmN5", "space_group": "I4", "property": "altermagnetism and spin splitting", "method": {"name": "r²SCAN", "program": "dft", "known_error": "Its classing of a given order agreed with a second analysis for all 137 antiferromagnets in our tests, so it is as sure as the calculated order and structure."}, "notes": ["The values leave out spin–orbit coupling.", "The remaining notes are on the crystal's structure and ground state.", "Nearly all the compounds of Am from which the hull is built are copies of like elements' compounds, so a missing competing phase is likelier than usual.", "A partly filled 5f shell has several states in r²SCAN, and a calculation can end in one that is up to 0.1 eV per atom above the lowest, with another gap and another ranking of the magnetic orders. In our tests, r²SCAN's volumes for metals with moments on americium ran from 4 to 15% too large. In our tests against measurement, r²SCAN bound trivalent americium too weakly, by about 0.8 eV for each Am atom, and tetravalent by 0.4. So it can make americium divalent where it really isn't.", "The moments on americium are the spins alone, without the orbital moment. In trivalent americium, the usual kind, the orbital moment cancels the spin, so americium may really have no moment.", "DFT can miss strong correlation in the 5f bands of americium, so the real states at the Fermi level may be quite different.", "r²SCAN can give a metal moments that are too large, or that the real one lacks, and can choose the wrong order."], "caution": "The crystal's structure or ground state is in some doubt; see the notes after the results.", "structure": {"cell": {"a": 8.173, "c": 5.444}, "sites": [["La", "8c", 0.1008, 0.2982, 0], ["Am", "2a", 0, 0, 0.4966], ["N", "2a", 0, 0, 0.0747], ["N", "8c", 0.0956, 0.292, 0.5372]], "relaxed_in": "r²SCAN", "starting_structure": "a guess, made by putting other elements into another crystal's structure, with its cell estimated from like compounds, by learned potentials and a fit to DFT's volumes"}, "values": {"is_altermagnet": false, "largest_spin_moment_within_a_sphere_μB": 5.28}, "ground_state": {"method": "r²SCAN", "program": "dft", "energy_above_hull_meV_per_atom": 35, "magnetic_order": "antiferromagnetic", "kind_of_order_is_decided_in_this_method": false}, "notes_on_the_results": {"notes": ["In the calculated order, spins are parallel out to 5.44 Å, and opposed in half of the Am–Am pairs at 6.39 Å and in all at 8.17 Å. The real crystal's pattern can be another.", "It isn't an altermagnet, since a translation takes one spin's atoms to the other's, which makes the two spins' bands the same at every k-point. None of the orders that were searched is one.", "The remaining notes are on the crystal's structure and ground state.", "The magnetic order is undecided, since the lowest states are too close to rank with confidence.", "In its magnetic order, a distortion strains the crystal by up to 0.9% and shifts atoms by up to 0.05 Å, which is averaged out in the structure that is given.", "The ground state's bands, in r²SCAN, touch or overlap only slightly, and that functional can close a real gap.", "Spin–orbit coupling takes the ground state's density of states at the Fermi level from 0.09 to 0.20 per eV per atom."]}}